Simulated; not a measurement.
{"formula": "C3H6N4O", "space_group": "P2_1/c", "property": "Bader charges", "method": {"name": "r²SCAN+rVV10, with Bader's analysis of the density", "program": "our DFT code", "known_error": "In our tests on over 100 crystals, our DFT code's and VASP's mean charges of an element differed by 0.01 e in the median, and by about 0.3 e at most, in perchlorates, where our DFT code's match a calculation with all the electrons."}, "notes": ["Sites are numbered by element in the order of the structure's list, and are given only where an element's atoms differ by 0.05 e or more.", "A Bader charge is not an oxidation state: in a salt it's usually smaller, and in an alloy it also counts how the atoms share the space.", "Our own script averages the atoms' charges, and gives any maximum of the density on a bond between two like atoms of a non-metal or metalloid to those atoms.", "The remaining notes are on the crystal's structure and ground state.", "In a crystal of molecules, the gap in r²SCAN+rVV10 was typically 35 to 45% narrower than by G₀W₀ in our tests."], "values": {"mean_charges_e": {"C": 0.65, "H": 0.18, "O": -1.2, "N": -0.46}, "charges_of_unlike_sites_e": {"C1": 0.33, "C2": 0.54, "C3": 1.07, "H1": 0.11, "H2": 0.08, "H3": 0.03, "H4": 0.62, "H5": 0.22, "H6": 0.04, "N1": -0.88, "N2": -0.1, "N3": -0.1, "N4": -0.77}, "mean_basin_volumes_Å3": {"C": 7.8, "H": 5.3, "O": 16.8, "N": 12.6}}, "structure": {"cell": {"a": 7.579, "b": 8.639, "c": 8.764, "beta": 121.33}, "sites": [["C", "4e", 0.0098, 0.0434, 0.2447], ["C", "4e", 0.2023, 0.5557, 0.8339], ["C", "4e", 0.3114, 0.0895, 0.8], ["H", "4e", 0.0101, 0.1207, 0.1466], ["H", "4e", 0.0029, 0.6107, 0.156], ["H", "4e", 0.1989, 0.6382, 0.737], ["H", "4e", 0.3309, 0.7034, 0.031], ["H", "4e", 0.3054, 0.0447, 0.6823], ["H", "4e", 0.3357, 0.0205, 0.3761], ["O", "4e", 0.2115, 0.6324, 0.9808], ["N", "4e", 0.1754, 0.0521, 0.8472], ["N", "4e", 0.23, 0.1235, 1.0018], ["N", "4e", 0.3955, 0.2012, 0.0464], ["N", "4e", 0.4504, 0.1824, 0.9234]], "relaxed_in": "r²SCAN+rVV10", "starting_structure": "a measured one from the Crystallography Open Database"}, "ground_state": {"method": "r²SCAN+rVV10", "program": "our DFT code", "energy_above_hull_meV_per_atom": 299, "magnetic_order": "none"}, "notes_on_the_results": {"notes": ["The remaining notes are on the crystal's structure and ground state.", "Its volume ends 8% smaller and its cell's b ends 6% shorter than in the measured structure from which it began. The calculation leaves out thermal and zero-point expansion."]}, "run_times": {"this_property": ["Our DFT code, r²SCAN+rVV10 single point with Bader charges (56 atoms, 90 k-points): 18 s on 16 vCPUs (AMD EPYC)."]}}